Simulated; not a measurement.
{"title": "an adsorbed AuCl₂ taking Cl from the terrace, and leaving as AuCl₃, on Au(111) with 6 Cl on the cell's terrace", "sort": "a metal adatom's uptake of a ligand, and its desorption", "process": "chemical etching, by neutral molecules or atoms in a vacuum, with no ions, light or solvent", "equation": "*AuCl₂ + *Cl → AuCl₃(g)", "notation": "A star marks an atom or group that is bound to the metal, and (g) one molecule in the gas. The adatom is written with every ligand that touches it, whether or not that also touches the terrace.", "surface": "Au(111), with one Au adatom as *AuCl₂, and 6 further Cl on the terrace in each cell (5.2 per nm²). A learned potential relaxed 240 arrangements, and DFT 3 of the lowest that have just those ligands on the adatom, a further Cl near it and a whole terrace. The lowest that kept those ligands and the terrace in DFT is used, and another form may be lower.", "series": [{"series": "A metal's adatom takes a ligand from the terrace and desorbs (the element that it takes: Cl; the atoms of that element that it already has: 2; its other ligands, which are O atoms: 0; the atoms of that element on the cell's terrace: 6)", "what_changes": "the metal and its face", "here": "Au on Au(111)"}, {"series": "A metal's adatom takes a ligand from the terrace and desorbs (the metal and its face: Au on Au(111); the element that it takes: Cl; its other ligands, which are O atoms: 0; the atoms of that element on the cell's terrace: 6)", "what_changes": "the atoms of that element that it already has", "here": 2}, {"series": "A metal's adatom takes a ligand from the terrace and desorbs (the metal and its face: Au on Au(111); the element that it takes: Cl; the atoms of that element that it already has: 2; its other ligands, which are O atoms: 0)", "what_changes": "the atoms of that element on the cell's terrace", "here": 6}], "method": {"slab": "The slab was cut from the bulk crystal, with 4 atomic layers. The lowest 2 are held at the bulk's places. For this record DFT relaxed all but the 32 held atoms of the slab's 73 (Au₆₅Cl₈), in a periodic cell of 11.60 by 11.60 Å at 120° (1.16 nm²) that is 25 Å high.", "dft": "Plane-wave PAW DFT, with a cutoff of 510 eV (around which the plane waves fade out), a 4×4 mesh of k-points shifted from Γ by 0.5 and 0.5 of a step, Gaussian smearing of 0.2 eV and a dipole correction. Each gas is one molecule in a box, at the same cutoff. Structures were converged on r²SCAN+rVV10's own forces, to 0.03 eV/Å unless a doubt says otherwise, by our optimiser, in which a learned potential only chooses the next point. Each energy is then a single point with a search for lower electronic states, magnetic ones included. The values in rev-vdW-DF2 and RPBE are such single points on r²SCAN+rVV10's structures, and not those methods' own minima or saddles. RPBE has no dispersion term, so can put a state that dispersion binds, as it does a large adsorbed molecule, far too high.", "search": "Paths were searched with the potential PET-MAD (PET-MAD-S 1.6, learned from r²SCAN without spin), with D3(BJ) added. From 4 choices of reacting atoms it relaxed 385 poses with the bonds half made, tried to climb from 17 of them to saddles, and drove the bonds from 40 other starts, and found 57 paths, repeats included. The choices were of these sorts: with Cl pulled along the terrace; with Cl pulled off the terrace. 3 of the lowest paths were then tried in DFT. The record gives the lowest, preferring those without side reactions. Each saddle has a negative curvature in DFT, and was followed down on both sides. A lower path, or another reaction altogether, may exist. Beside those counts, a second search from 53 new starts, with another learned potential, offered DFT one further path. The path that is given came from it. A further search with the first potential set a terrace's Cl down all around the group, and pulled it in from 4 places where it came to rest. That gave no path, or none that looked clearly better, for DFT to follow. Lastly, a learned potential tried 12 hops, turns and uptakes, in search of a lower route, with any minima that the terrace's symmetry or an exchange of like atoms relates taken as one. That gave none.", "zero_point_terms": "They are harmonic, from the vibrations of 8 atoms at and around the reacting bonds, with all the others held.", "warnings": "The optimiser's points go through the program's interface for dynamics, which can warn of a trajectory's energy whenever the search jumps to an unrelated structure. A real change of electronic state at a given structure shows against its single point, and is then listed as a doubt."}, "known_errors": ["This sort of step hasn't been checked against measurements. In a related check of 14 measured bonds of H, O, Cl and I atoms to metals, r²SCAN+rVV10 overbound by a mean 12% (28% in the four with a halogen), where RPBE erred by 5%.", "In 25 such steps whose site and path were searched again, from other seeds and harder, the barrier moved by a mean 0.09 eV (16%). It fell by 0.1 to 0.2 eV in four, and rose by 0.1 to 0.5 eV in six. ", "Energies are electronic ones, extrapolated to no smearing, with no zero-point, thermal or entropy terms and no spin–orbit coupling. They hold for this slab and coverage, and the slab's size wasn't varied for this case.", "The adatom stands for one that a step edge, an ion or earlier etching has supplied, and the cost of making it isn't included. Real metals often etch through a thicker reacted layer, or as dimers and trimers, which weren't calculated."], "doubts": ["The slab lacks the real face's herringbone reconstruction.", "Some of these results are doubtful; see the notes after them."], "reacting_bonds": {"mechanism_searched": "The adatom binds one more Cl, which may also stay bound to the terrace. The path ends at the adsorbed AuCl₃, if that has a minimum, and the desorption is then given only as an energy.", "bonds_to_form": ["Au65–Cl69"], "bonds_free_to_break_or_stay": ["Au63–Cl69"]}, "outcome": "One saddle was found on the path. The step's largest rise is from the surface before the step to the products apart. At the path's end the new ligand is clear of the terrace.", "values": [{"quantity": "barrier", "definition": "The energy of the saddle less that of the surface before the step.", "eV": {"r²SCAN+rVV10": 0.91, "rev-vdW-DF2": 0.78, "RPBE": 0.57}, "agreement": "The slab's 2 methods with dispersion span 0.13 eV, or 14% of r²SCAN+rVV10's value.", "zero_point_term_to_add_eV": {"r²SCAN+rVV10": -0.01}}, {"quantity": "reverse barrier", "definition": "The energy of the saddle less that of the path's end.", "eV": {"r²SCAN+rVV10": 0.18, "rev-vdW-DF2": 0.19, "RPBE": 0.37}, "agreement": "The slab's 2 methods with dispersion span 0.01 eV, or 6% of r²SCAN+rVV10's value.", "zero_point_term_to_add_eV": {"r²SCAN+rVV10": -0.01}}, {"quantity": "largest rise", "definition": "Each method's own largest rise from one state to a later one, between the reactants and the products, among the states that it calculated. In r²SCAN+rVV10 it's from the surface before the step to the products apart.", "eV": {"r²SCAN+rVV10": 3.59, "rev-vdW-DF2": 3.03, "RPBE": 1.13}, "agreement": "The slab's 2 methods with dispersion span 0.56 eV, or 16% of r²SCAN+rVV10's value.", "zero_point_term_to_add_eV": {"r²SCAN+rVV10": -0.02}}, {"quantity": "reaction energy", "definition": "The energy of the products apart less that of the surface before the step. It's negative where the step releases energy. The surface after is the lowest of 3 relaxed forms.", "eV": {"r²SCAN+rVV10": 3.59, "rev-vdW-DF2": 3.03, "RPBE": 1.13}, "agreement": "The slab's 2 methods with dispersion agree on the sign, and span 0.56 eV, or 16% of r²SCAN+rVV10's value. RPBE, without dispersion, has the same sign as r²SCAN+rVV10.", "zero_point_term_to_add_eV": {"r²SCAN+rVV10": -0.02}}, {"quantity": "reaction energy before anything leaves", "definition": "The energy of the path's end less that of the surface before the step. The path's end may not be the adsorbed product's lowest form.", "eV": {"r²SCAN+rVV10": 0.73, "rev-vdW-DF2": 0.59, "RPBE": 0.2}, "agreement": "The slab's 2 methods with dispersion agree on the sign, and span 0.14 eV, or 19% of r²SCAN+rVV10's value. RPBE, without dispersion, has the same sign as r²SCAN+rVV10.", "zero_point_term_to_add_eV": {"r²SCAN+rVV10": 0.0}}, {"quantity": "desorption energy of what leaves", "definition": "The energy of the products apart less that of the path's end. It includes the surface's relaxation afterwards, and no barrier to it was searched for. The path's end may not be the adsorbed product's lowest form.", "eV": {"r²SCAN+rVV10": 2.86, "rev-vdW-DF2": 2.44, "RPBE": 0.93}, "agreement": "The slab's 2 methods with dispersion agree on the sign, and span 0.42 eV, or 15% of r²SCAN+rVV10's value. RPBE, without dispersion, has the same sign as r²SCAN+rVV10.", "zero_point_term_to_add_eV": {"r²SCAN+rVV10": -0.02}}], "rate_constants": {"about": "log₁₀ of rates in s⁻¹ over one saddle at one site, by harmonic transition-state theory. Each takes its method's energies, and r²SCAN+rVV10's quantum vibrations of the atoms that the zero-point terms cover, with those under 50 cm⁻¹ raised to that. The spread is that of the methods with dispersion. It isn't the whole error, since tunnelling, other paths, anharmonic motion and the other atoms' entropy are left out. None is given where a barrier is too low for the theory, or from a molecule that the method binds by under 3kT. They haven't been checked against measurements, and aren't rates of growth or etching.", "tables": [{"of": "From the surface before the step over the saddle. The products lie above this saddle, so the whole step can be far slower.", "rates": [{"celsius": 25, "log10_per_second": {"r²SCAN+rVV10": -2.9, "rev-vdW-DF2": -0.7, "RPBE": 2.8}, "spread_in_decades": 2.2}, {"celsius": 250, "log10_per_second": {"r²SCAN+rVV10": 3.7, "rev-vdW-DF2": 4.9, "RPBE": 6.9}, "spread_in_decades": 1.2}, {"celsius": 600, "log10_per_second": {"r²SCAN+rVV10": 7.2, "rev-vdW-DF2": 8.0, "RPBE": 9.2}, "spread_in_decades": 0.8}]}, {"of": "Backwards from the path's end over the saddle.", "rates": [{"celsius": 25, "log10_per_second": {"r²SCAN+rVV10": 9.2, "rev-vdW-DF2": 9.1, "RPBE": 6.1}, "spread_in_decades": 0.1}, {"celsius": 250, "log10_per_second": {"r²SCAN+rVV10": 10.6, "rev-vdW-DF2": 10.5, "RPBE": 8.7}, "spread_in_decades": 0.1}, {"celsius": 600, "log10_per_second": {"r²SCAN+rVV10": 11.3, "rev-vdW-DF2": 11.2, "RPBE": 10.2}, "spread_in_decades": 0.1}]}]}, "notes": ["In the surface after the step the other adsorbed Cl atoms are in the lowest arrangement that was relaxed for this record, so the energies to the gas include their rearranging.", "A separate search found no form of the adsorbed product that lies more than 0.05 eV below the path's end in r²SCAN+rVV10.", "The first search's path had its top at +0.91 eV from the surface before the step in r²SCAN+rVV10, and a saddle at which none of the step's bonds was clearly changing. So the search was repeated from another seed. That gave a path whose saddles and end reach +0.91 eV, and whose reaction energy, with any further reactions, is +3.59 eV. It was less sound or not clearly better, so this record gives the first. The first's reaction energy is +3.59 eV."], "states": {"about": "All of these are r²SCAN+rVV10's, unless a key names another method. An atom's number is its place in the cell, and a bonded neighbour is any atom within about 1.3 times the sum of the covalent radii, which at a saddle can be a mere contact. Energies count from the surface before the step, with any arriving gas far away. An imaginary wavenumber is from DFT's curvature along a direction that the optimiser's model gave, so its size is a lower limit. Where a molecule has no bound empty level, its LUMO is a state of its box. A d band's centre is taken from 10 eV below the Fermi level to 5 eV above. The dipole is the whole cell's, and is positive where its positive end is on top.", "in_order": [{"state": "the surface before the step", "is": "a minimum", "energy_eV": 0.0, "lengths_Å": {"Au65–Cl69": 3.54, "Au63–Cl69": 2.51}, "bonded_neighbours_Å": {"Au63": "Cl69 2.51, 9 Au at 2.83 to 2.94", "Au65": "Cl66 2.29, Cl67 2.29, Au52 2.81, Au53 2.92", "Cl69": "Au63 2.51, Au51 2.57"}, "bader_charges_e": {"Au63": 0.16, "Au65": 0.42, "Cl69": -0.39}, "work_function_eV": 6.3, "d_band_centres_from_the_fermi_level_eV": {"Au63": -3.83, "Au65": -3.27}, "dipole_e_Å": -0.68}, {"state": "the path's start", "is": "a minimum", "energy_eV": 0.0, "lengths_Å": {"Au65–Cl69": 3.54, "Au63–Cl69": 2.52}}, {"state": "the saddle", "is": "a saddle", "energy_eV": 0.91, "lengths_Å": {"Au65–Cl69": 2.42, "Au63–Cl69": 4.22}, "angles_deg": {"Au63–Cl69–Au65": 92}, "imaginary_wavenumber_per_cm": 35, "bonded_neighbours_Å": {"Au63": "Cl70 2.58, 9 Au at 2.81 to 2.99", "Au65": "Cl67 2.34, Cl66 2.34, Cl69 2.42, Au53 2.75, Au52 2.82", "Cl69": "Au65 2.42"}, "bader_charges_e": {"Au63": 0.13, "Au65": 0.55, "Cl69": -0.44}, "work_function_eV": 6.66, "dipole_e_Å": -0.91, "other_bonds_since_the_reactants": "Au51–Cl73, Au57–Cl68 and Au63–Cl70 formed, and Au51–Cl69 and Au57–Cl71 parted"}, {"state": "the path's end", "is": "a minimum", "energy_eV": 0.73, "lengths_Å": {"Au65–Cl69": 2.36, "Au63–Cl69": 6.54}, "bonded_neighbours_Å": {"Au63": "Cl70 2.52, 9 Au at 2.82 to 3.04", "Au65": "Cl67 2.32, Cl66 2.32, Cl69 2.36, Au53 2.81, Au52 2.84", "Cl69": "Au65 2.36"}, "bader_charges_e": {"Au63": 0.13, "Au65": 0.6, "Cl69": -0.38}, "work_function_eV": 6.84, "dipole_e_Å": -1.02, "other_bonds_since_the_reactants": "Au51–Cl73, Au57–Cl68, Au59–Cl72 and Au63–Cl70 formed, and Au51–Cl69, Au57–Cl71 and Au59–Cl70 parted"}, {"state": "the surface after the step", "is": "a minimum", "bonded_neighbours_Å": {"Au63": "Cl70 2.56, 9 Au at 2.79 to 3.12"}, "bader_charges_e": {"Au63": 0.12}, "work_function_eV": 6.06, "dipole_e_Å": -0.52}, {"state": "the leaving gas", "is": "a molecule of AuCl₃", "lengths_Å": {"Au65–Cl69": 2.22}, "bonded_neighbours_Å": {"Au65": "Cl69 2.22, Cl66 2.24, Cl67 2.24", "Cl69": "Au65 2.22"}, "bader_charges_e": {"Au65": 0.81, "Cl69": -0.16}, "homo_lumo_gap_eV": {"r²SCAN+rVV10": 0.99}}]}, "structures": {"about": "Positions in Å of the reacting groups and the atoms that hold them, with the vacuum along +z. The minima and saddles are r²SCAN+rVV10's. The slab is periodic in its plane, so two bonded atoms may be printed a cell apart.", "the path's start": "Au49 0.04 6.72 13.08; Au51 2.94 1.70 13.11; Au52 1.48 4.21 13.03; Au53 2.90 6.70 13.09; Au56 4.36 4.23 13.09; Au63 0.00 1.71 13.04; Au65 2.13 5.38 15.54; Cl66 0.13 6.49 15.66; Cl67 4.13 4.27 15.65; Cl69 1.38 1.95 15.14", "the saddle": "Au49 0.01 6.62 13.09; Au51 2.86 1.71 13.15; Au52 1.43 4.12 13.06; Au53 2.90 6.68 13.12; Au56 4.31 4.18 13.04; Au63 0.05 1.62 13.08; Au65 2.24 5.38 15.45; Cl66 0.25 6.59 15.61; Cl67 4.41 4.51 15.55; Cl69 1.39 3.45 16.64", "the path's end": "Au49 -0.04 6.65 13.08; Au51 2.83 1.70 13.09; Au52 1.46 4.19 13.11; Au53 2.86 6.64 13.09; Au56 4.32 4.17 13.06; Au63 0.01 1.56 13.11; Au65 2.20 5.45 15.54; Cl66 0.25 6.72 15.59; Cl67 4.15 4.18 15.58; Cl69 2.19 5.43 17.90"}, "notes_on_the_results": {"doubts": ["At the saddle none of the step's own bonds is clearly forming or breaking: each is either well beyond a bond's length or little changed by the unstable mode, in which Cl69 moves most. So it's either a very loose saddle or that of another motion on the way, such as a group's turning. Values that rest on it are this path's, and a better path may lie lower."]}, "run_times": ["search for an adatom's site with the learned potential PET-MAD and D3(BJ), 2 runs (73 atoms): 563 to 761 s each on 16 vCPUs (AMD EPYC).", "r²SCAN+rVV10 relaxation, with the learned potential PET-MAD choosing the steps, 7 runs (69 to 73 atoms): 275 to 2,199 s each on 16 vCPUs (AMD EPYC, AMD EPYC 9R45, Intel Xeon, Intel Xeon 6975P-C).", "r²SCAN+rVV10 single point, with a search for lower electronic states, 7 runs (69 to 73 atoms): 580 to 2,019 s each on 16 vCPUs (AMD EPYC, Intel Xeon).", "r²SCAN+rVV10 relaxations of a molecule in the DFT code, from several shapes and spins (4 atoms): 1,830 s on 8 vCPUs (Intel Xeon).", "starts for a second search with the learned potential PET-MAD and D3(BJ), 3 runs (73 atoms): 160 to 225 s each on 8 vCPUs (AMD EPYC).", "searches for saddles and their ends with a learned potential, and not DFT, 7 runs (73 atoms): 1 to 31 s each on one shared H100.", "single points on a second search's paths with the learned potential PET-MAD and D3(BJ), 3 runs (73 atoms): 66 to 99 s each on 4 vCPUs (AMD EPYC).", "search for the step's paths with the learned potential PET-MAD and D3(BJ), 3 runs (73 atoms): 1,107 to 2,221 s each on 16 vCPUs (AMD EPYC).", "r²SCAN+rVV10 relaxation, with the learned potential PET-MAD choosing the steps, 4 runs (73 atoms): 135 to 627 s each on 32 vCPUs (AMD EPYC, Intel Xeon).", "r²SCAN+rVV10 single point, with a search for lower electronic states, 10 runs (73 atoms): 381 to 1,937 s each on 32 vCPUs (AMD EPYC, AMD EPYC 9755, Intel Xeon).", "r²SCAN+rVV10 search for saddles and their ends in the DFT code, with the learned potential PET-MAD choosing the steps, 2 runs (73 atoms): 2,274 to 7,254 s each on 32 vCPUs (Intel Xeon).", "relaxations with the learned potential PET-MAD and D3(BJ) (69 atoms): 422 s on 8 vCPUs (AMD EPYC).", "r²SCAN+rVV10 relaxation of a molecule in the DFT code, with the learned potential PET-MAD choosing the steps, 3 runs (4 atoms): 39 to 51 s each on 8 vCPUs (Intel Xeon).", "r²SCAN+rVV10 single point of a molecule in the DFT code, with a search for lower electronic states, 3 runs (4 atoms): 69 to 113 s each on 8 vCPUs (Intel Xeon).", "rev-vdW-DF2 single point of a molecule in the DFT code, with a search for lower electronic states, 2 runs (4 atoms): 45 to 48 s each on 8 vCPUs (Intel Xeon).", "RPBE single point of a molecule in the DFT code, with a search for lower electronic states, 2 runs (4 atoms): 7 to 25 s each on 8 vCPUs (AMD EPYC, Intel Xeon).", "rev-vdW-DF2 single point, with a search for lower electronic states, 2 runs (73 atoms): 223 to 229 s each on 32 vCPUs (AMD EPYC, Intel Xeon).", "RPBE single point, with a search for lower electronic states, 2 runs (73 atoms): 448 to 501 s each on 32 vCPUs (AMD EPYC 9755, Intel Xeon).", "rev-vdW-DF2 single points on 3 structures in the DFT code, with a search for lower electronic states, 2 runs (73 atoms): 1,186 to 1,352 s each on 32 vCPUs (AMD EPYC 9755, Intel Xeon).", "RPBE single points on 3 structures in the DFT code, with a search for lower electronic states, 2 runs (73 atoms): 644 to 1,451 s each on 32 vCPUs (AMD EPYC, Intel Xeon).", "r²SCAN+rVV10 force constants by finite differences in the DFT code, 2 runs (69 atoms): 1,424 to 1,885 s each on 16 vCPUs (AMD EPYC, Intel Xeon 6975P-C).", "r²SCAN+rVV10 force constants by finite differences in the DFT code, 5 runs (73 atoms): 1,100 to 2,784 s each on 32 vCPUs (AMD EPYC, AMD EPYC 9755, Intel Xeon).", "r²SCAN+rVV10 force constants by finite differences in the DFT code, 2 runs (4 atoms): 164 to 185 s each on 8 vCPUs (Intel Xeon).", "search for paths from an adatom's other sides with the learned potential PET-MAD and D3(BJ) (73 atoms): 840 s on 16 vCPUs (AMD EPYC).", "relaxations with a learned potential, and not DFT (73 atoms): 1 s on one shared H100."]}